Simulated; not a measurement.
{"formula": "Sr2HfMoO6", "space_group": "P2_1/c", "property": "phonon spectrum", "method": {"name": "harmonic phonons by finite displacements in r²SCAN+U", "program": "The DFT code for the forces and phonopy 4.13 for the interpolation, with our own scripts for the force constants and sums", "known_error": "In our tests of r²SCAN on magnetic insulators, mostly with a U, the highest optical frequency at Γ, without any longitudinal shift, was typically 1% from the measured one and at worst 35% (17 crystals), and the entropy, which lacks the spins' part, up to 22% too low (4)."}, "notes": ["The force constants are from frozen waves at 8 distinct wavevectors, on a superlattice that is at least 11 Å across.", "Its magnetic state has less symmetry than its space group, as has any distortion that comes with it, which can split modes, and where it makes two kinds of one named point, the softer is listed.", "The LO–TO splitting is from Born charges and ε∞ found by perturbation theory with PBEsol+U, on the crystal as relaxed in PBEsol+U, with a U of 4.38 eV on Mo, so the longitudinal modes and the highest frequency are less sure than the rest.", "The sums over the modes are given whether or not the crystal survives to each temperature, and leave out anharmonicity, thermal expansion and the spins' part.", "An instability between the calculated wavevectors could be missed, as could a weak one to a uniform strain.", "The Debye temperature is that of a Debye spectrum with the same mean frequency, and can lie far from the usual one, which rests on the sound waves.", "The dispersion's lines are in the reciprocal axes of the conventional cell, and run from Γ up to the wave that doubles the primitive cell. A point with * is interpolated, which is least sure for the lowest branches, and can make a real mode imaginary. At ζ = 0 the longitudinal modes have their shift for that direction. The moments make some equivalent directions unlike. Each line is only one of those, and its indices don't say which.", "Wavevectors q are in the reciprocal axes of the conventional cell.", "The values leave out spin–orbit coupling.", "The remaining notes are on the crystal's structure and ground state.", "The gap in r²SCAN+U may be too narrow, but a U on Mo or W can also open a gap in a crystal that is really a metal.", "r²SCAN+U can choose the wrong magnetic order, or give one to a crystal that really has none."], "values": {"has_imaginary_modes": false, "highest_frequency_cm-1": 814, "optical_frequencies_at_gamma_cm-1": [79, 85, 94, 104, 111, 113, 114, 118, 119, 122, 129, 133, 134, 135, 140, 149, 162, 165, 203, 205, 217, 225, 228, 230, 246, 251, 263, 263, 282, 286, 287, 295, 303, 312, 321, 322, 329, 338, 368, 380, 383, 387, 410, 418, 435, 511, 514, 532, 541, 545, 551, 587, 616, 643, 755, 780, 814], "frequencies_at_zone_boundary_cm-1": {"q = (0, 0, 1/2)": [57, 57, 65, 65, 104, 105, 112, 112, 114, 114, 119, 119, 127, 127, 142, 142, 158, 158, 161, 161, 166, 166, 205, 205, 231, 231, 249, 249, 252, 252, 266, 266, 281, 282, 303, 303, 316, 316, 347, 348, 364, 365, 397, 398, 407, 408, 426, 426, 512, 514, 546, 547, 570, 571, 629, 631, 744, 746, 797, 798], "q = (1/2, 0, 0)": [74, 83, 83, 88, 94, 95, 101, 103, 108, 110, 115, 123, 139, 152, 157, 164, 167, 174, 175, 177, 193, 194, 195, 200, 209, 228, 233, 234, 236, 239, 263, 274, 297, 299, 304, 307, 308, 314, 339, 353, 356, 359, 378, 379, 415, 427, 447, 448, 553, 558, 560, 561, 586, 587, 604, 607, 755, 759, 786, 787], "q = (1/2, 0, 1/2)": [77, 77, 81, 81, 99, 99, 105, 105, 113, 113, 123, 124, 129, 130, 153, 154, 166, 166, 173, 173, 183, 183, 198, 198, 215, 215, 240, 240, 248, 248, 264, 264, 289, 289, 312, 313, 317, 317, 337, 338, 364, 364, 368, 369, 430, 431, 445, 445, 534, 535, 563, 564, 571, 572, 609, 610, 745, 746, 794, 794], "q = (1/2, 1/2, 1/2)": [79, 80, 88, 88, 94, 94, 106, 106, 109, 109, 115, 116, 130, 130, 134, 134, 140, 140, 180, 180, 204, 205, 215, 215, 228, 229, 242, 243, 255, 256, 276, 278, 281, 282, 303, 305, 321, 322, 322, 322, 362, 363, 367, 367, 433, 433, 439, 440, 513, 514, 532, 534, 543, 544, 609, 611, 739, 748, 792, 795], "q = (0, 1/2, 1/2)": [80, 80, 92, 92, 94, 94, 103, 104, 106, 106, 124, 124, 151, 151, 168, 168, 170, 170, 179, 180, 192, 192, 217, 218, 223, 223, 223, 224, 249, 250, 261, 262, 283, 284, 309, 310, 311, 311, 348, 350, 364, 365, 385, 385, 413, 414, 430, 431, 556, 560, 560, 561, 588, 588, 606, 608, 757, 757, 787, 787], "q = (0, 1/2, 0)": [82, 83, 86, 86, 99, 99, 102, 102, 114, 114, 125, 125, 129, 129, 162, 162, 165, 165, 174, 174, 187, 187, 216, 217, 223, 223, 245, 245, 254, 254, 270, 270, 275, 275, 301, 301, 315, 315, 351, 351, 361, 361, 377, 378, 414, 414, 434, 434, 534, 536, 565, 566, 575, 575, 610, 611, 745, 746, 793, 794], "q = (1/2, 1/2, 0)": [89, 90, 92, 92, 95, 96, 101, 102, 108, 108, 116, 116, 127, 127, 146, 146, 178, 179, 184, 184, 185, 185, 201, 201, 225, 225, 237, 237, 261, 261, 263, 263, 298, 299, 313, 314, 319, 319, 338, 338, 349, 351, 368, 368, 422, 422, 451, 452, 511, 512, 540, 541, 576, 577, 606, 607, 759, 760, 780, 781]}, "dispersion_cm-1": {"(ζ, 0, 0)": {"ζ = 0": [0, 0, 0, 79, 85, 94, 104, 111, 113, 114, 119, 122, 122, 129, 134, 135, 135, 140, 153, 162, 165, 203, 206, 224, 225, 228, 246, 251, 262, 263, 263, 286, 287, 288, 295, 303, 319, 321, 324, 329, 362, 380, 383, 387, 410, 418, 418, 435, 513, 514, 532, 545, 549, 587, 616, 643, 703, 755, 780, 814], "ζ = 1/4*": [56, 61, 87, 87, 95, 99, 107, 108, 113, 113, 122, 123, 130, 136, 137, 143, 150, 154, 158, 161, 172, 195, 207, 217, 222, 226, 239, 241, 249, 255, 266, 276, 291, 294, 300, 301, 307, 316, 337, 348, 360, 369, 374, 383, 410, 432, 435, 439, 527, 530, 548, 558, 568, 581, 609, 634, 722, 758, 784, 807], "ζ = 1/2": [74, 83, 83, 88, 94, 95, 101, 103, 108, 110, 115, 123, 139, 152, 157, 164, 167, 174, 175, 177, 193, 194, 195, 200, 209, 228, 233, 234, 236, 239, 263, 274, 297, 299, 304, 307, 308, 314, 339, 353, 356, 359, 378, 379, 415, 427, 447, 448, 553, 558, 560, 561, 586, 587, 604, 607, 755, 759, 786, 787]}, "(0, ζ, 0)": {"ζ = 0": [0, 0, 0, 79, 87, 94, 106, 111, 113, 114, 118, 119, 122, 129, 133, 134, 140, 149, 153, 162, 165, 205, 209, 217, 228, 230, 242, 248, 261, 263, 266, 283, 286, 287, 303, 311, 314, 321, 322, 338, 368, 376, 380, 383, 396, 410, 418, 435, 511, 527, 532, 541, 551, 587, 616, 643, 705, 755, 780, 814], "ζ = 1/4*": [48, 51, 79, 93, 93, 94, 106, 108, 111, 120, 121, 124, 127, 128, 136, 144, 149, 155, 164, 170, 172, 199, 206, 223, 227, 233, 238, 249, 251, 267, 270, 274, 282, 283, 292, 312, 315, 326, 330, 345, 355, 368, 378, 400, 400, 405, 428, 436, 532, 532, 540, 542, 568, 584, 608, 635, 719, 758, 779, 811], "ζ = 1/2": [82, 83, 86, 86, 99, 99, 102, 102, 114, 114, 125, 125, 129, 129, 162, 162, 165, 165, 174, 174, 187, 187, 216, 217, 223, 223, 245, 245, 254, 254, 270, 270, 275, 275, 301, 301, 315, 315, 351, 351, 361, 361, 377, 378, 414, 414, 434, 434, 534, 536, 565, 566, 575, 575, 610, 611, 745, 746, 793, 794]}, "(0, 0, ζ)": {"ζ = 0": [0, 0, 0, 79, 85, 94, 104, 111, 113, 114, 119, 119, 122, 129, 134, 135, 140, 142, 149, 162, 165, 203, 205, 225, 228, 230, 246, 251, 263, 263, 265, 286, 287, 292, 295, 303, 318, 321, 329, 337, 368, 380, 383, 387, 400, 410, 418, 435, 511, 514, 532, 545, 550, 587, 616, 643, 713, 755, 780, 814], "ζ = 1/4*": [33, 34, 68, 75, 81, 98, 105, 110, 111, 115, 120, 121, 129, 131, 138, 142, 147, 149, 150, 158, 164, 193, 198, 220, 224, 237, 247, 253, 254, 260, 262, 275, 286, 288, 299, 305, 316, 317, 337, 341, 367, 374, 386, 396, 409, 410, 414, 435, 512, 514, 544, 547, 549, 583, 620, 639, 725, 754, 785, 810], "ζ = 1/2": [57, 57, 65, 65, 104, 105, 112, 112, 114, 114, 119, 119, 127, 127, 142, 142, 158, 158, 161, 161, 166, 166, 205, 205, 231, 231, 249, 249, 252, 252, 266, 266, 281, 282, 303, 303, 316, 316, 347, 348, 364, 365, 397, 398, 407, 408, 426, 426, 512, 514, 546, 547, 570, 571, 629, 631, 744, 746, 797, 798]}}, "density_of_states": {"bin_width_cm-1": 50, "percent_of_modes": [0, 9, 16, 11, 10, 11, 9, 7, 7, 0, 5, 6, 3, 0, 2, 4, 1]}, "mean_frequency_cm-1": 308, "mean_frequency_by_element_cm-1": {"Sr": 128, "Hf": 169, "Mo": 256, "O": 400}, "debye_temperature_of_the_mean_frequency_K": 591, "widest_gap_cm-1": 59, "branch_groups": [{"branches": 48, "range_cm-1": [0, 452], "kinetic_energy_percent": {"O": 51, "Sr": 25, "Hf": 12, "Mo": 12}}, {"branches": 8, "range_cm-1": [511, 643], "kinetic_energy_percent": {"O": 97}}, {"branches": 2, "range_cm-1": [702, 762], "kinetic_energy_percent": {"O": 97}}, {"branches": 2, "range_cm-1": [778, 814], "kinetic_energy_percent": {"O": 98}}], "zero_point_energy_meV_per_atom": 57.3, "vibrational_free_energy_meV_per_atom": {"50 K": 57, "100 K": 55, "200 K": 44, "298 K": 24, "600 K": -74, "1000 K": -261}, "vibrational_entropy_J_per_K_mol_atoms": {"50 K": 1.6, "100 K": 6.2, "200 K": 15.5, "298 K": 23.0, "600 K": 38.5, "1000 K": 50.7}, "isochoric_heat_capacity_J_per_K_mol_atoms": {"50 K": 3.9, "100 K": 9.8, "200 K": 16.9, "298 K": 20.2, "600 K": 23.5, "1000 K": 24.4}, "isochoric_specific_heat_at_298_K_J_per_g_K": 0.371, "mean_on_site_force_constant_N_per_m": {"Sr": 101, "Hf": 386, "Mo": 449, "O": 184}, "rms_displacement_along_one_axis_at_298_K_Å": {"Sr": 0.085, "Hf": 0.055, "Mo": 0.052, "O": 0.087}, "rms_displacement_along_one_axis_at_0_K_Å": {"Sr": 0.041, "Hf": 0.027, "Mo": 0.03, "O": 0.059}, "rms_displacement_by_axis_at_298_K_Å": {"Sr": {"a": 0.082, "b": 0.088, "c": 0.083}, "Hf": {"a": 0.055, "b": 0.054, "c": 0.054}, "Mo": {"a": 0.052, "b": 0.052, "c": 0.053}, "O": {"a": 0.084, "b": 0.09, "c": 0.086}}}, "structure": {"cell": {"a": 5.757, "b": 5.746, "c": 9.866, "beta": 125.54}, "sites": [["Sr", "4e", 0.2436, 0.0219, 0.7497], ["Hf", "2a", 0, 0, 0], ["Mo", "2d", 0.5, 0, 0.5], ["O", "4e", 0.1853, 0.2256, 0.4643], ["O", "4e", 0.247, 0.7288, 0.4671], ["O", "4e", 0.3182, 0.0103, 0.2542]], "relaxed_in": "r²SCAN+U (U = 2.7 eV on Mo)", "starting_structure": "a calculated one from the Alexandria database"}, "ground_state": {"method": "r²SCAN+U", "program": "dft", "energy_above_hull_meV_per_atom": 7, "magnetic_order": "antiferromagnetic"}, "notes_on_the_results": {"notes": ["The optical frequencies at Γ are without the shift of the longitudinal modes, which takes none above the highest.", "The zone's boundary is listed only where a wave doubles the cell. The softest mode there has 40% of its kinetic energy on Sr, 32% on Hf, 14% on Mo and 14% on O.", "The forces are those of its calculated antiferromagnetic order at 0 K."]}, "run_times": {"this_property": ["r²SCAN+U single point, 289 runs (spin-polarised): from 48 s (40 atoms, 48 k-points) to 6.8 min (80 atoms, 24 k-points) on 16 vCPUs (Intel Xeon), summing to 10 h.", "PBEsol+U single point, 3 runs (40 atoms, spin-polarised): from 22 s (16 k-points) to 56 s (90 k-points) on 16 vCPUs (Intel Xeon), summing to 1.8 min.", "PBEsol+U search for the lowest filling of the orbitals (40 atoms, 4 k-points, spin-polarised, light settings): 1.9 min on 4 vCPUs (AMD EPYC).", "PBEsol+U relaxation (40 atoms, 16 k-points, spin-polarised, 10 steps): 45 s on 16 vCPUs (Intel Xeon).", "PBEsol+U single point with band energies, 2 runs (40 atoms, 90 k-points, spin-polarised): 82 s (bands at 36 k-points) and 2.2 min (bands at 79 k-points) on 16 vCPUs (Intel Xeon).", "PBEsol+U DFPT permittivity and Born charges with their ground state (40 atoms, 48 k-points, further k-points of its own for the field's response, spin-polarised): 8.7 min on 16 vCPUs (Intel Xeon).", "phonopy, phonon spectrum and thermal properties from given force constants (20 atoms): 7 s on 4 vCPUs (AMD EPYC).", "phonopy, phonon density of states from given force constants (20 atoms): 3 s on 4 vCPUs (AMD EPYC).", "phonopy, phonon dispersion from given force constants (20 atoms): 1 s on 4 vCPUs (AMD EPYC).", "Together these used 167 vCPU-hours."]}}